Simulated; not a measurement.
{"series": "on bare InP(110): HfL₄ dissociates at its bond to L", "what_changes": "the ligand L", "about": "These values are gathered from the members' own records, and the series may have further members that aren't given here. A pair of members is compared in the methods that have both. The methods disagree on it if two put it in opposite orders, each by more than any stated margin, and it's otherwise too close to tell if one is within that margin. Signs are counted likewise. A percentage is null where the mean size is within the margin. Agreement between methods doesn't show that they're right.", "quantities": [{"quantity": "the barrier from the lowest earlier minimum on the surface to the saddle, in eV", "methods_and_checks": ["Plane-wave PAW DFT on slabs in the DFT code, with no zero-point terms. A learned potential proposed the structures, r²SCAN+rVV10 converged them, and any other method is a single point on those. This sort of step missed our check against measurements. Against 2 measured activation energies of water's and methanol's sticking on Si(001), with zero-point terms added, r²SCAN+rVV10 was off by 0.45 eV on average (123% of their mean size), and too low in each. On the same structures the error was 0.27 eV (74%) in HSE06-D3(BJ), 0.33 eV (92%) in rev-vdW-DF2, 0.15 eV (40%) in RPBE. An apparent activation energy of sticking is only a rough measure of the saddle's energy from the gas. No precursor was checked. RPBE has no dispersion term, so can put a state that dispersion binds, as it does a large adsorbed molecule, far too high. The methods' agreement is therefore also counted without it."], "members": [{"member": "Cl", "r²SCAN+rVV10": 0.5, "HSE06-D3(BJ)": 0.46, "rev-vdW-DF2": 0.48, "RPBE": 0.41, "ωB97M-V": 0.5}, {"member": "NMe₂", "note": "Its own record lists a doubt. Its saddle is very loose, or another motion's.", "r²SCAN+rVV10": 1.05, "HSE06-D3(BJ)": 0.95, "rev-vdW-DF2": 0.95, "RPBE": 0.74, "ωB97M-V": 1.09}], "agreement": {"margin": 0.03, "all methods but RPBE": {"on_each_member's_sign": {"agree": 2, "disagree": 0}, "on_each_pair's_order": {"agree": 1, "disagree": 0}}, "all methods": {"on_each_member's_sign": {"agree": 2, "disagree": 0}, "on_each_pair's_order": {"agree": 1, "disagree": 0}}, "HSE06-D3(BJ) against r²SCAN+rVV10": {"on_each_member's_sign": {"agree": 2, "disagree": 0}, "on_each_pair's_order": {"agree": 1, "disagree": 0}, "mean_difference": -0.07, "mean_absolute_difference_as_percent_of_the_mean_size": 9.0, "mean_absolute_difference_in_changes_between_members_as_percent_of_their_mean_size": 10.9}, "rev-vdW-DF2 against r²SCAN+rVV10": {"on_each_member's_sign": {"agree": 2, "disagree": 0}, "on_each_pair's_order": {"agree": 1, "disagree": 0}, "mean_difference": -0.06, "mean_absolute_difference_as_percent_of_the_mean_size": 7.7, "mean_absolute_difference_in_changes_between_members_as_percent_of_their_mean_size": 14.5}, "ωB97M-V against r²SCAN+rVV10": {"on_each_member's_sign": {"agree": 2, "disagree": 0}, "on_each_pair's_order": {"agree": 1, "disagree": 0}, "mean_difference": 0.02, "mean_absolute_difference_as_percent_of_the_mean_size": 2.6, "mean_absolute_difference_in_changes_between_members_as_percent_of_their_mean_size": 7.3}, "RPBE against r²SCAN+rVV10": {"on_each_member's_sign": {"agree": 2, "disagree": 0}, "on_each_pair's_order": {"agree": 1, "disagree": 0}, "mean_difference": -0.2, "mean_absolute_difference_as_percent_of_the_mean_size": 25.8, "mean_absolute_difference_in_changes_between_members_as_percent_of_their_mean_size": 40.0}}}, {"quantity": "the largest rise on the whole way from the reactants to the products, any desorption included, in eV", "methods_and_checks": ["Plane-wave PAW DFT on slabs in the DFT code, with no zero-point terms. A learned potential proposed the structures, r²SCAN+rVV10 converged them, and any other method is a single point on those. This sort of step missed our check against measurements. Against 2 measured activation energies of water's and methanol's sticking on Si(001), with zero-point terms added, r²SCAN+rVV10 was off by 0.45 eV on average (123% of their mean size), and too low in each. On the same structures the error was 0.27 eV (74%) in HSE06-D3(BJ), 0.33 eV (92%) in rev-vdW-DF2, 0.15 eV (40%) in RPBE. An apparent activation energy of sticking is only a rough measure of the saddle's energy from the gas. No precursor was checked. RPBE has no dispersion term, so can put a state that dispersion binds, as it does a large adsorbed molecule, far too high. The methods' agreement is therefore also counted without it."], "members": [{"member": "Cl", "r²SCAN+rVV10": 0.5, "HSE06-D3(BJ)": 0.46, "rev-vdW-DF2": 0.48, "RPBE": 0.41, "ωB97M-V": 0.5}, {"member": "NMe₂", "note": "Its own record lists a doubt. Its saddle is very loose, or another motion's.", "r²SCAN+rVV10": 1.05, "HSE06-D3(BJ)": 0.95, "rev-vdW-DF2": 0.95, "RPBE": 1.25, "ωB97M-V": 1.09}], "agreement": {"margin": 0.03, "all methods but RPBE": {"on_each_member's_sign": {"agree": 2, "disagree": 0}, "on_each_pair's_order": {"agree": 1, "disagree": 0}}, "all methods": {"on_each_member's_sign": {"agree": 2, "disagree": 0}, "on_each_pair's_order": {"agree": 1, "disagree": 0}}, "HSE06-D3(BJ) against r²SCAN+rVV10": {"on_each_member's_sign": {"agree": 2, "disagree": 0}, "on_each_pair's_order": {"agree": 1, "disagree": 0}, "mean_difference": -0.07, "mean_absolute_difference_as_percent_of_the_mean_size": 9.0, "mean_absolute_difference_in_changes_between_members_as_percent_of_their_mean_size": 10.9}, "rev-vdW-DF2 against r²SCAN+rVV10": {"on_each_member's_sign": {"agree": 2, "disagree": 0}, "on_each_pair's_order": {"agree": 1, "disagree": 0}, "mean_difference": -0.06, "mean_absolute_difference_as_percent_of_the_mean_size": 7.7, "mean_absolute_difference_in_changes_between_members_as_percent_of_their_mean_size": 14.5}, "ωB97M-V against r²SCAN+rVV10": {"on_each_member's_sign": {"agree": 2, "disagree": 0}, "on_each_pair's_order": {"agree": 1, "disagree": 0}, "mean_difference": 0.02, "mean_absolute_difference_as_percent_of_the_mean_size": 2.6, "mean_absolute_difference_in_changes_between_members_as_percent_of_their_mean_size": 7.3}, "RPBE against r²SCAN+rVV10": {"on_each_member's_sign": {"agree": 2, "disagree": 0}, "on_each_pair's_order": {"agree": 1, "disagree": 0}, "mean_difference": 0.055, "mean_absolute_difference_as_percent_of_the_mean_size": 18.7, "mean_absolute_difference_in_changes_between_members_as_percent_of_their_mean_size": 52.7}}}, {"quantity": "the saddle's energy from the gas, in eV", "methods_and_checks": ["Plane-wave PAW DFT on slabs in the DFT code, with no zero-point terms. A learned potential proposed the structures, r²SCAN+rVV10 converged them, and any other method is a single point on those. This sort of step missed our check against measurements. Against 2 measured activation energies of water's and methanol's sticking on Si(001), with zero-point terms added, r²SCAN+rVV10 was off by 0.45 eV on average (123% of their mean size), and too low in each. On the same structures the error was 0.27 eV (74%) in HSE06-D3(BJ), 0.33 eV (92%) in rev-vdW-DF2, 0.15 eV (40%) in RPBE. An apparent activation energy of sticking is only a rough measure of the saddle's energy from the gas. No precursor was checked. RPBE has no dispersion term, so can put a state that dispersion binds, as it does a large adsorbed molecule, far too high. The methods' agreement is therefore also counted without it."], "members": [{"member": "Cl", "r²SCAN+rVV10": -0.98, "HSE06-D3(BJ)": -1.3, "rev-vdW-DF2": -0.72, "RPBE": 0.35, "ωB97M-V": -1.08}, {"member": "NMe₂", "note": "Its own record lists a doubt. Its saddle is very loose, or another motion's.", "r²SCAN+rVV10": -1.07, "HSE06-D3(BJ)": -1.34, "rev-vdW-DF2": -0.7, "RPBE": 1.24, "ωB97M-V": -1.19}], "agreement": {"margin": 0.03, "all methods but RPBE": {"on_each_member's_sign": {"agree": 2, "disagree": 0}, "on_each_pair's_order": {"agree": 0, "disagree": 0, "too_close_to_tell": 1}}, "all methods": {"on_each_member's_sign": {"agree": 0, "disagree": 2}, "on_each_pair's_order": {"agree": 0, "disagree": 1}}, "HSE06-D3(BJ) against r²SCAN+rVV10": {"on_each_member's_sign": {"agree": 2, "disagree": 0}, "on_each_pair's_order": {"agree": 1, "disagree": 0}, "mean_difference": -0.295, "mean_absolute_difference_as_percent_of_the_mean_size": 28.8, "mean_absolute_difference_in_changes_between_members_as_percent_of_their_mean_size": 55.6}, "rev-vdW-DF2 against r²SCAN+rVV10": {"on_each_member's_sign": {"agree": 2, "disagree": 0}, "on_each_pair's_order": {"agree": 0, "disagree": 0, "too_close_to_tell": 1}, "mean_difference": 0.315, "mean_absolute_difference_as_percent_of_the_mean_size": 30.7, "mean_absolute_difference_in_changes_between_members_as_percent_of_their_mean_size": 122.2}, "ωB97M-V against r²SCAN+rVV10": {"on_each_member's_sign": {"agree": 2, "disagree": 0}, "on_each_pair's_order": {"agree": 1, "disagree": 0}, "mean_difference": -0.11, "mean_absolute_difference_as_percent_of_the_mean_size": 10.7, "mean_absolute_difference_in_changes_between_members_as_percent_of_their_mean_size": 22.2}, "RPBE against r²SCAN+rVV10": {"on_each_member's_sign": {"agree": 0, "disagree": 2}, "on_each_pair's_order": {"agree": 0, "disagree": 1}, "mean_difference": 1.82, "mean_absolute_difference_as_percent_of_the_mean_size": 177.6, "mean_absolute_difference_in_changes_between_members_as_percent_of_their_mean_size": 1088.9}}}, {"quantity": "the adsorption energy, in eV", "methods_and_checks": ["Plane-wave PAW DFT on slabs in the DFT code, with no zero-point terms. A learned potential proposed the structures, r²SCAN+rVV10 converged them, and any other method is a single point on those. This sort of step missed our check against measurements. Against 2 measured activation energies of water's and methanol's sticking on Si(001), with zero-point terms added, r²SCAN+rVV10 was off by 0.45 eV on average (123% of their mean size), and too low in each. On the same structures the error was 0.27 eV (74%) in HSE06-D3(BJ), 0.33 eV (92%) in rev-vdW-DF2, 0.15 eV (40%) in RPBE. An apparent activation energy of sticking is only a rough measure of the saddle's energy from the gas. No precursor was checked. RPBE has no dispersion term, so can put a state that dispersion binds, as it does a large adsorbed molecule, far too high. The methods' agreement is therefore also counted without it."], "members": [{"member": "Cl", "r²SCAN+rVV10": -1.48, "HSE06-D3(BJ)": -1.76, "rev-vdW-DF2": -1.2, "RPBE": -0.06, "ωB97M-V": -1.58}, {"member": "NMe₂", "note": "Its own record lists a doubt.", "r²SCAN+rVV10": -2.12, "HSE06-D3(BJ)": -2.29, "rev-vdW-DF2": -1.65, "RPBE": 0.5, "ωB97M-V": -2.28}], "agreement": {"margin": 0.03, "all methods but RPBE": {"on_each_member's_sign": {"agree": 2, "disagree": 0}, "on_each_pair's_order": {"agree": 1, "disagree": 0}}, "all methods": {"on_each_member's_sign": {"agree": 1, "disagree": 1}, "on_each_pair's_order": {"agree": 0, "disagree": 1}}, "HSE06-D3(BJ) against r²SCAN+rVV10": {"on_each_member's_sign": {"agree": 2, "disagree": 0}, "on_each_pair's_order": {"agree": 1, "disagree": 0}, "mean_difference": -0.225, "mean_absolute_difference_as_percent_of_the_mean_size": 12.5, "mean_absolute_difference_in_changes_between_members_as_percent_of_their_mean_size": 17.2}, "rev-vdW-DF2 against r²SCAN+rVV10": {"on_each_member's_sign": {"agree": 2, "disagree": 0}, "on_each_pair's_order": {"agree": 1, "disagree": 0}, "mean_difference": 0.375, "mean_absolute_difference_as_percent_of_the_mean_size": 20.8, "mean_absolute_difference_in_changes_between_members_as_percent_of_their_mean_size": 29.7}, "ωB97M-V against r²SCAN+rVV10": {"on_each_member's_sign": {"agree": 2, "disagree": 0}, "on_each_pair's_order": {"agree": 1, "disagree": 0}, "mean_difference": -0.13, "mean_absolute_difference_as_percent_of_the_mean_size": 7.2, "mean_absolute_difference_in_changes_between_members_as_percent_of_their_mean_size": 9.4}, "RPBE against r²SCAN+rVV10": {"on_each_member's_sign": {"agree": 1, "disagree": 1}, "on_each_pair's_order": {"agree": 0, "disagree": 1}, "mean_difference": 2.02, "mean_absolute_difference_as_percent_of_the_mean_size": 112.2, "mean_absolute_difference_in_changes_between_members_as_percent_of_their_mean_size": 187.5}}}, {"quantity": "the reaction energy, in eV", "methods_and_checks": ["Plane-wave PAW DFT on slabs in the DFT code, with no zero-point terms. A learned potential proposed the structures, r²SCAN+rVV10 converged them, and any other method is a single point on those. This sort of step missed our check against measurements. Against 2 measured activation energies of water's and methanol's sticking on Si(001), with zero-point terms added, r²SCAN+rVV10 was off by 0.45 eV on average (123% of their mean size), and too low in each. On the same structures the error was 0.27 eV (74%) in HSE06-D3(BJ), 0.33 eV (92%) in rev-vdW-DF2, 0.15 eV (40%) in RPBE. An apparent activation energy of sticking is only a rough measure of the saddle's energy from the gas. No precursor was checked. RPBE has no dispersion term, so can put a state that dispersion binds, as it does a large adsorbed molecule, far too high. The methods' agreement is therefore also counted without it."], "members": [{"member": "Cl", "r²SCAN+rVV10": -1.07, "HSE06-D3(BJ)": -1.39, "rev-vdW-DF2": -0.82, "RPBE": 0.3, "ωB97M-V": -1.16}, {"member": "NMe₂", "note": "Its own record lists a doubt.", "r²SCAN+rVV10": -1.53, "HSE06-D3(BJ)": -1.8, "rev-vdW-DF2": -1.13, "RPBE": 0.96, "ωB97M-V": -1.65}], "agreement": {"margin": 0.03, "all methods but RPBE": {"on_each_member's_sign": {"agree": 2, "disagree": 0}, "on_each_pair's_order": {"agree": 1, "disagree": 0}}, "all methods": {"on_each_member's_sign": {"agree": 0, "disagree": 2}, "on_each_pair's_order": {"agree": 0, "disagree": 1}}, "HSE06-D3(BJ) against r²SCAN+rVV10": {"on_each_member's_sign": {"agree": 2, "disagree": 0}, "on_each_pair's_order": {"agree": 1, "disagree": 0}, "mean_difference": -0.295, "mean_absolute_difference_as_percent_of_the_mean_size": 22.7, "mean_absolute_difference_in_changes_between_members_as_percent_of_their_mean_size": 10.9}, "rev-vdW-DF2 against r²SCAN+rVV10": {"on_each_member's_sign": {"agree": 2, "disagree": 0}, "on_each_pair's_order": {"agree": 1, "disagree": 0}, "mean_difference": 0.325, "mean_absolute_difference_as_percent_of_the_mean_size": 25.0, "mean_absolute_difference_in_changes_between_members_as_percent_of_their_mean_size": 32.6}, "ωB97M-V against r²SCAN+rVV10": {"on_each_member's_sign": {"agree": 2, "disagree": 0}, "on_each_pair's_order": {"agree": 1, "disagree": 0}, "mean_difference": -0.105, "mean_absolute_difference_as_percent_of_the_mean_size": 8.1, "mean_absolute_difference_in_changes_between_members_as_percent_of_their_mean_size": 6.5}, "RPBE against r²SCAN+rVV10": {"on_each_member's_sign": {"agree": 0, "disagree": 2}, "on_each_pair's_order": {"agree": 0, "disagree": 1}, "mean_difference": 1.93, "mean_absolute_difference_as_percent_of_the_mean_size": 148.5, "mean_absolute_difference_in_changes_between_members_as_percent_of_their_mean_size": 243.5}}}]}